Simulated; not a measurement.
{"formula": "SiP2", "space_group": "Pbam", "property": "Seebeck coefficient against doping and temperature", "of": {"carriers": "holes"}, "method": {"name": "Boltzmann equation at a constant relaxation time, on r²SCAN's bands with spin–orbit coupling and without rVV10", "program": "The DFT code and BoltzTraP2 26.3.1", "known_error": "In our only tests with gaps over 1 eV in r²SCAN, on three oxides and TiCoSb, whose gaps reach 2.2 eV, it fell short of all 14 measured coefficients, typically by a third. Our checks add no k-points between the lines that a note describes, so a value can occasionally be off by several times what they show, above all where many bands cross near an edge, as in a supercell."}, "notes": ["Each mass is that of one parabolic band with as many holes and the same conductivity or Seebeck coefficient.", "The values without an axis are for grains of all orientations side by side.", "While one sign of carrier conducts, the coefficient depends on how the relaxation time changes with energy, and not on its length. The second set of values has scattering in proportion to the density of states, which in doped crystals missed measurements by more, nearly always falling short, and sometimes had the wrong sign.", "The highest power factor is sought among the dopings of 10¹⁷ to 10²¹ per cm³ that give the coefficient the carriers' own sign, and leave the Fermi level within 0.5 eV of the gap.", "Doping only moves the Fermi level in the static crystal's bands, which is crude at 10²¹ per cm³. Phonon drag and polarons are left out, and whether the crystal can be so doped or so heated isn't calculated.", "The remaining notes are on the crystal's structure and ground state.", "The gap in r²SCAN+rVV10 is typically 20 to 30% too narrow, by our tests."], "structure": {"cell": {"a": 9.917, "b": 14.535, "c": 3.439}, "sites": [["Si", "4g", 0.093, 0.1505, 0], ["Si", "4h", 0.1895, 0.7661, 0.5], ["P", "4g", 0.1709, 0.2959, 0], ["P", "4g", 0.2277, 0.5529, 0], ["P", "4h", 0.0422, 0.8849, 0.5], ["P", "4h", 0.1109, 0.6145, 0.5]], "relaxed_in": "r²SCAN+rVV10", "starting_structure": "a calculated one from the Materials Project"}, "values": {"net_doping_per_cm3": [1e+18, 1e+19, 1e+20, 1e+21], "seebeck_coefficient_microvolt_per_K": {"300 K": [552, 356, 174, 46], "600 K": [646, 448, 255, 92], "900 K": [692, 500, 304, 127]}, "seebeck_coefficient_with_scattering_by_density_of_states_microvolt_per_K": {"300 K": [466, 273, 115, 28], "600 K": [586, 389, 203, 59], "900 K": [639, 448, 254, 86]}, "seebeck_coefficient_by_axis_microvolt_per_K": {"a": {"300 K": [521, 325, 141, 47], "600 K": [615, 418, 226, 95], "900 K": [676, 480, 286, 125]}, "b": {"300 K": [562, 366, 185, null], "600 K": [646, 448, 253, null], "900 K": [688, 491, 294, null]}, "c": {"300 K": [594, 397, 208, 55], "600 K": [677, 479, 283, 102], "900 K": [706, 523, 325, 137]}}, "conductivity_over_relaxation_time_1e18_per_ohm_m_s": {"300 K": [0.029, 0.28, 2.6, 18], "600 K": [0.023, 0.23, 2.2, 18], "900 K": [0.02, 0.2, 1.9, 17]}, "conductivity_over_relaxation_time_by_axis_1e18_per_ohm_m_s": {"a": {"300 K": [0.039, 0.38, 3.1, 13], "600 K": [0.024, 0.23, 2.1, 14], "900 K": [0.018, 0.18, 1.7, 14]}, "b": {"300 K": [0.025, 0.24, 2.3, null], "600 K": [0.021, 0.21, 2.0, null], "900 K": [0.018, 0.17, 1.7, null]}, "c": {"300 K": [0.022, 0.22, 2.3, 25], "600 K": [0.024, 0.24, 2.4, 24], "900 K": [0.024, 0.23, 2.3, 23]}}, "undoped_seebeck_coefficient_microvolt_per_K": {"600 K": -703, "900 K": -499}, "undoped_seebeck_coefficient_with_scattering_by_density_of_states_microvolt_per_K": {"600 K": -724, "900 K": -463}, "undoped_seebeck_coefficient_by_axis_microvolt_per_K": {"a": {"600 K": 407, "900 K": 150}, "b": {"600 K": null, "900 K": 289}, "c": {"600 K": -1072, "900 K": -734}}, "undoped_conductivity_over_relaxation_time_1e18_per_ohm_m_s": {"600 K": 1.5e-05, "900 K": 0.0026}, "undoped_conductivity_over_relaxation_time_by_axis_1e18_per_ohm_m_s": {"a": {"600 K": 5.9e-06, "900 K": 0.001}, "b": {"600 K": 5.5e-06, "900 K": 0.00091}, "c": {"600 K": 3.3e-05, "900 K": 0.0059}}, "undoped_carriers_of_each_sign_per_cm3": {"600 K": 170000000000000.0, "900 K": 3.4e+16}, "fermi_level_below_the_valence_band_top_eV": {"300 K": [-0.1, -0.04, 0.04, 0.19], "600 K": [-0.26, -0.14, -0.01, 0.18], "900 K": [-0.45, -0.27, -0.08, 0.16]}, "conductivity_mass_in_electron_masses": {"300 K": [0.99, 1.0, 1.1, 1.5], "600 K": [1.2, 1.3, 1.3, 1.6], "900 K": [1.4, 1.4, 1.5, 1.7]}, "seebeck_mass_in_electron_masses": {"300 K": [1.6, 1.6, 1.6, 1.6], "600 K": [1.6, 1.6, 1.6, 1.6], "900 K": [1.6, 1.6, 1.6, 1.6]}, "highest_power_factor_over_relaxation_time_1e10_W_per_m_K2_s": {"300 K": 7.9, "600 K": 18, "900 K": 28}, "doping_at_that_power_factor_per_cm3": {"300 K": 1e+20, "600 K": 4e+20, "900 K": 6e+20}, "seebeck_coefficient_at_that_power_factor_microvolt_per_K": {"300 K": 155, "600 K": 158, "900 K": 161}, "gap_of_these_bands_eV": 1.41}, "ground_state": {"method": "r²SCAN+rVV10", "program": "dft", "energy_above_hull_meV_per_atom": 23, "magnetic_order": "none"}, "notes_on_the_results": {"notes": ["The bands have a gap of 1.41 eV, against a gap of 1.41 eV without spin–orbit coupling.", "The sums count the calculated bands' states within 1.2 eV of the band edges, with BoltzTraP2's limit on the Fermi function's argument (fd._FD_XMAX) set to 60. For the second set, our script finds the mean squared velocity at each energy in bins of 0.005 meV, on up to eight randomly shifted k-meshes.", "BoltzTraP2 interpolated the bands from 984 k-points that symmetry leaves distinct, and misses further points near the edges by about 1 meV. The crystal's lattice planes lie up to 14.5 Å apart, so each k-point near a band edge was put on a line of 16 across the zone, at right angles to those planes. As a check, the sums were repeated with lines of half as many, and with a Fourier series that is smoother from one line to the next, each time with other random shifts. That changes the given tables of Seebeck coefficients and conductivities by 5% or less, with a coefficient's size taken as at least 86 μV/K and at most 500. Any that it changes by over 5%, or doesn't give, is null, as is an axis's coefficient wherever its conductivity is. So is any mass or power factor that rests on one, or itself changes by over 10%, or whose best doping isn't settled.", "The undoped values hang on the gap, and the coefficient above all on the assumption that electrons and holes have the same relaxation time. At 600 and 900 K they hold only for a perfect crystal, since a real one's defects can outnumber so few carriers. At 300 K so few carriers cross the gap that they aren't given.", "The remaining notes are on the crystal's structure and ground state.", "The crystal lies 23 meV per atom above another structure of this formula, a measured one (COD 8104412) in space group Pa-3, whose strongest bonds, judged by their lengths, form a three-dimensional network."]}, "run_times": {"this_property": ["r²SCAN single point (24 atoms, 20 k-points): 10 s on 4 vCPUs (AMD EPYC).", "r²SCAN single point (24 atoms, 84 k-points): 7 s on 16 vCPUs (AMD EPYC).", "r²SCAN single point with band energies, 2 runs (24 atoms, 20 k-points): 8 s (bands at 24 k-points) and 10 s (bands at 43 k-points) on 16 vCPUs (AMD EPYC).", "r²SCAN single point with band energies (24 atoms, 20 k-points, bands at 7 k-points): 11 s on 4 vCPUs (AMD EPYC).", "r²SCAN+SOC single point with band energies, 4 runs (24 atoms, 20 k-points): from 21 s (bands at 24 k-points) to 74 s (bands at 252 k-points) on 16 vCPUs (AMD EPYC), summing to 3.7 min.", "r²SCAN+SOC single point with band energies, 3 runs (24 atoms, 20 k-points, bands at 173 k-points): 99 s to 3.8 min each on 16 vCPUs (Intel Xeon), summing to 7.5 min.", "BoltzTraP2, band interpolation and Boltzmann transport, 3 runs (24 atoms, 20 bands): from 21 s to 29 s (both of those: 984 irreducible k-points) on 4 vCPUs (Intel Xeon), summing to 78 s.", "Together these used 3.2 vCPU-hours."]}}